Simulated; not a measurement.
{"formula": "K8At5Br3", "space_group": "R-3m", "property": "point defect", "of": {"defect": "interstitial H"}, "method": {"name": "HSE06 supercell at one k-point, with the atoms held where r²SCAN+rVV10 left them after a search in PBEsol, and corrected for its size", "program": "VASP 6.6.1, with our DFT code for the band gap and the permittivities, and pydefect 0.10.1 for the correction", "known_error": "Hydrogen's levels were 0.09 eV from measured ones on average in eight semiconductors, though in wide gaps it came out deep where a shallow state is also seen."}, "notes": ["Charges from +1 to −1 were calculated, in a supercell of 48 atoms whose images lie 9.8 Å apart. There, at one mean-value k-point, away from Γ, VASP relaxed eleven defect structures with PBEsol, and then, with r²SCAN+rVV10, the best at each charge that the defect held. A relaxation stops, often at its first step in the second functional, once it is predicted to gain under 4 meV more in the first or 8 meV in the second, and that gain is counted. One that runs out of steps may have up to 50 meV left. The size correction (after Kumagai and Oba) uses a static permittivity of 5.1.", "Only its likeliest places were calculated, so a lower one may have been missed. Only the nearest neighbours are listed, so longer bonds may be left out.", "The remaining notes are on the crystal's structure and ground state.", "Nearly all the compounds of At from which the hull is built are copies of like elements' compounds, so a missing competing phase is likelier than usual.", "Spin–orbit coupling, left out unless a result names it, is strong in At. In our r²SCAN tests it raised four astatides' formation energies by 0.2 eV per At atom, lowered KAtF₄'s by as much, and narrowed the astatides' gaps by up to 0.9 eV.", "The gap in r²SCAN+rVV10 is typically 20 to 30% too narrow, by our tests.", "With spin–orbit coupling a gap in r²SCAN+rVV10 is usually too narrow, so it needn't be nearer the real one than the gap without."], "caution": "Some of these results are doubtful; see the notes after them.", "values": {"host_band_gap_eV": 4.01, "stable_charges": [1, -1], "further_charges_may_be_stable": true, "transition_levels": [{"charges": "+1/-1", "above_valence_band_eV": 2.23, "below_conduction_band_eV": 1.79}]}, "structure": {"cell": {"a": 9.811, "c": 24.129}, "sites": [["K", "6c", 0, 0, 0.2579], ["K", "18h", 0.1609, 0.8391, 0.5891], ["At", "3a", 0, 0, 0], ["At", "3b", 0, 0, 0.5], ["At", "9d", 0.5, 0, 0.5], ["Br", "9e", 0.5, 0, 0]], "relaxed_in": "r²SCAN+rVV10", "starting_structure": "a guess, made by putting other elements into another crystal's structure, with its cell estimated from like compounds, by learned potentials and a fit to DFT's volumes"}, "ground_state": {"method": "r²SCAN+rVV10", "program": "our DFT code", "energy_above_hull_meV_per_atom": 15, "magnetic_order": "none"}, "notes_on_the_results": {"notes": ["VASP then ran HSE06 on three of the defect's structures and on the perfect cell, with the atoms held. Those are the states that were stable in r²SCAN or might become so, and the hybrid hasn't tested any other charge. The valence-band top is the perfect cell's highest level, moved by r²SCAN's step from its k-point to the true top, and the gap of 4.0 eV is HSE06's by our DFT code. These values leave out spin–orbit coupling, which narrows the ground state's gap by 0.81 eV.", "As the Fermi level rises through the gap, the defect's charge goes from +1 to −1. (+1/−1) lies 2.23 eV above the valence-band top and 1.79 eV below the conduction-band bottom. It takes more than one electron at once, but there the charge 0 lies 0.00 eV higher, so near that a negative U isn't shown.", "Counting from the valence-band top, the study from r²SCAN+rVV10's energies, in the same gap, has (+1/0) at 1.95 eV; (0/−1) at 2.25 eV.", "At a charge of +1, it has 1 Br at 1.72 Å and 1 At at 2.03 Å. At a charge of −1, it has 4 K at 2.57 Å.", "HSE06 often makes so wide a gap too narrow, by a few tenths of an eV or, in the widest, by over 2 eV, so levels may lie further from one edge or both than is given, and one just inside the true gap may be missed."]}, "run_times": {"this_property": ["Our DFT code, r²SCAN single point, 2 runs (16 atoms): 23 s (16 k-points) and 52 s (4×4×4 k-mesh) on 4 vCPUs (Intel Xeon).", "Our DFT code, r²SCAN single point with band energies (16 atoms, 16 k-points, bands at 26 k-points): 18 s on 16 vCPUs (Intel Xeon).", "Our DFT code, r²SCAN single point with band energies, 2 runs (16 atoms): 22 s (16 k-points, bands at 3 k-points) and 43 s (3×3×3 k-mesh, bands at 4 k-points) on 4 vCPUs (Intel Xeon).", "Our DFT code, HSE06 single point (16 atoms, 2×2×2 k-mesh): 39 s on 16 vCPUs (AMD EPYC).", "Our DFT code, r²SCAN DFPT Γ-point phonons, permittivity and Born charges with their ground state (16 atoms, 16 k-points, 144-point k-mesh for the field's response in a reduced basis): 12 min on 16 vCPUs (Intel Xeon).", "pydefect, finite-size charge corrections, 13 runs: 2 to 3 s each on 4 vCPUs, summing to 29 s.", "Its runs, timed or not, include those on the perfect crystal, and the semilocal search for the defect's structures."]}}